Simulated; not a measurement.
{"material": "amorphous SiO₂/largely crystalline HfO₂ with an oxide layer of 75% Ga and 25% Y", "family": "dipole layers between amorphous silica and largely crystalline hafnia", "design": {"dopant": "Ga", "codopant": "Y", "share": 25}, "added_cations_1e14_per_cm2": {"Ga": 5.44, "Y": 1.81}, "method": "Learned potentials made this structure. NEP89 quenched the two films, and PET-MAD relaxed them, and then, with every mass set to 25 u, melted the middle of the stack at 5000 K, held it at 3200 K for 4.5 ps, cooled it to 1400 K in 9 ps and then to 100 K, and relaxed it. r²SCAN at 500 eV (PAW, Γ point, dipole correction) then relaxed it for up to 12 steps, towards 0.12 eV/Å. Atoms tagged 0 stayed where the potentials put them, and those tagged 2 moved as one body. The undoped stacks' and crystalline oxides' values were calculated beforehand in the DFT code, with the same PAW files. A threshold shift is the vacuum step of a blank, which is the same stack with a layer of HfO₂, less this stack's.", "check_against_measurements": "This method missed its check: for six elements, differences between mean shifts were 0.32 V off, where 0.25 was allowed and predicting no change gives 0.44. That supports a large change's direction, and not its size. The other quantities are unchecked. No measured shift was compared for Ga. Measured with Y alone, in other stacks: −0.14 V for 0.1 nm of its oxide, and −0.22 V for 0.7 nm (Zheng et al., IEEE Transactions on Electron Devices, 2022).", "limits": "There is no silicon channel, gate metal or fixed charge, and the layer was put at the interface by hand. The potentials have no explicit long-range electrostatics. PET-MAD's energies favour large dipoles more than r²SCAN's do, so it probably exaggerates differences between layers. The slab's free faces can set its gap. The melt's height is fixed by an assumed volume for each oxide, which the added thickness mostly repeats.", "note": "This is one small glass. Its step scatters from glass to glass by 0.6 to 1.2 V, depending on the layer, so only the mean of many is a prediction. A state's shares are as the DFT code divides it among the atoms, and another division would give other shares.", "zero_of_the_shifts": "The blank only adds HfO₂ to HfO₂, which should shift nothing, yet its vacuum step lies 0.26 ± 0.05 V from that of the stack with no layer, for an unknown cause. So the zero of these shifts is unsure by about that much, and those from the blank were mostly more negative than the measured ones. This layer's mean shift is negative from the blank and positive from the stack with no layer, so the calculation doesn't show which way it moves a threshold.", "threshold_shift_of_all_cells_V": {"mean": -0.03, "standard_error": 0.063, "cells": 128, "mean_from_the_stack_with_no_layer": 0.234}, "r2SCAN": {"vacuum_step_hafnia_less_silica_eV": -1.797, "slab_gap_eV": 3.949, "highest_filled_state_shares": {"Si": 0.03, "O": 0.95, "Hf": 0.0, "Y": 0.0, "Ga": 0.02}, "lowest_empty_state_shares": {"Si": 0.03, "O": 0.56, "Hf": 0.1, "Y": 0.05, "Ga": 0.26}, "threshold_shift_V": -0.055, "largest_force_left_eV_per_angstrom": 0.082, "dopants": {"Ga": {"effective_coordination_number": 3.86, "oxygen_bond_angstrom": 1.865, "share_of_its_oxygens_on_Si": 0.45, "share_of_its_oxygens_on_Hf": 0.4}, "Y": {"effective_coordination_number": 4.19, "oxygen_bond_angstrom": 2.202, "share_of_its_oxygens_on_Si": 0.57, "share_of_its_oxygens_on_Hf": 0.0}}, "Si_O_Si_bridges": 40, "oxygens_on_one_Si": 16, "O_O_bonds": 0}, "structure_from_the_learned_potentials": {"cell_angstrom": [10.5, 10.5, 29.0], "elements": "Si Si Si O O O O O Si O O O O O O O O O Si O Si O O O Si O O O O O Si O Si O O Si Si O Si Si Si O O O Si O O O Si O O Si O Si Si O O O O O O O O Si O O O Si Si O Si Si Hf O O Hf Hf O Hf O O O O O O Hf O Hf O Hf Hf O O Hf Hf O O O O Hf O O Hf O O O O Hf Hf Hf O Hf O O O O O Hf O O O O O Hf O Hf Hf O Hf O O O Hf O Hf O O O O O Hf O O O Y O Ga O O O O Ga Ga O O Ga O Y Ga O O O Ga O", "tags": "10100011001001011011010010101011010110001111011001101101000110010101100012212221222112122222121212221112112111221111212111212122111122222121112111111111111111111111", "positions_angstrom": [[5.822, 8.081, 11.477], [5.356, 6.507, 6.006], [6.288, 2.811, 10.165], [4.18, 5.397, 5.845], [1.628, 4.806, 5.773], [1.114, 8.47, 7.94], [6.273, 4.373, 10.519], [4.664, 5.708, 13.196], [8.049, 5.33, 6.218], [6.78, 2.412, 8.671], [7.955, 9.113, 14.431], [6.089, 2.103, 6.154], [2.906, 4.525, 8.069], [1.964, 2.614, 13.421], [0.042, 10.028, 6.141], [5.12, 2.03, 13.163], [6.781, 6.878, 11.946], [6.75, 5.894, 5.412], [2.8, 5.609, 9.324], [7.426, 1.037, 13.727], [1.043, 8.726, 6.348], [5.623, 8.145, 9.852], [2.514, 9.02, 5.788], [9.442, 9.755, 8.474], [0.886, 1.927, 9.474], [4.476, 9.098, 7.692], [4.264, 7.891, 11.991], [7.927, 3.803, 6.726], [4.779, 2.227, 10.416], [8.487, 1.21, 6.923], [0.106, 4.586, 10.518], [2.425, 2.344, 9.328], [0.017, 8.71, 9.098], [0.32, 4.401, 12.078], [3.513, 2.834, 6.132], [3.74, 1.44, 9.506], [6.643, 2.32, 12.833], [0.571, 7.324, 5.687], [4.574, 1.642, 6.505], [4.758, 7.742, 8.526], [4.312, 4.572, 16.729], [0.808, 0.925, 10.739], [7.127, 2.003, 11.313], [4.345, 5.858, 17.862], [0.358, 5.767, 6.126], [10.493, 3.17, 9.8], [0.935, 8.959, 10.432], [5.62, 6.753, 7.588], [9.351, 6.058, 8.652], [1.313, 5.522, 9.953], [9.175, 5.151, 9.972], [4.083, 9.208, 6.111], [3.667, 5.541, 10.74], [0.535, 3.334, 13.286], [9.804, 0.37, 7.345], [9.596, 7.462, 9.396], [4.896, 7.964, 5.387], [0.142, 5.61, 7.747], [4.504, 1.344, 8.11], [7.089, 3.815, 13.243], [2.149, 6.666, 12.807], [0.369, 1.413, 8.05], [4.37, 0.25, 5.687], [3.568, 6.393, 12.141], [9.456, 5.36, 5.391], [3.219, 0.04, 10.196], [3.315, 7.041, 8.692], [1.826, 10.19, 11.012], [6.751, 9.926, 13.764], [8.207, 6.273, 7.538], [3.06, 4.377, 6.446], [7.349, 2.369, 7.134], [6.468, 7.398, 18.007], [9.856, 5.109, 23.557], [6.359, 7.916, 23.612], [8.21, 10.016, 19.495], [1.11, 9.067, 23.181], [9.858, 10.359, 23.558], [8.107, 3.816, 23.186], [4.457, 8.594, 17.925], [1.108, 7.597, 21.791], [1.106, 5.072, 21.599], [2.857, 5.109, 23.553], [6.525, 8.874, 19.368], [6.275, 3.569, 19.809], [2.858, 1.233, 22.083], [9.875, 2.202, 13.086], [8.11, 9.066, 23.186], [6.355, 2.666, 23.613], [6.357, 1.23, 22.088], [1.107, 3.817, 23.181], [8.105, 2.345, 21.799], [5.812, 7.801, 16.02], [2.859, 6.483, 22.083], [8.033, 4.722, 19.484], [4.616, 10.322, 21.6], [4.824, 3.378, 17.698], [2.859, 7.919, 23.608], [4.613, 5.073, 21.601], [4.608, 3.817, 23.183], [0.933, 0.837, 17.839], [2.932, 0.828, 19.91], [1.201, 10.171, 19.517], [8.108, 7.596, 21.797], [2.831, 8.855, 19.79], [3.09, 7.234, 15.543], [8.107, 5.07, 21.603], [2.85, 7.426, 18.369], [9.899, 7.328, 18.231], [0.957, 5.11, 16.145], [4.61, 7.597, 21.795], [9.856, 1.231, 22.086], [1.261, 8.728, 17.785], [9.9, 0.928, 19.908], [2.818, 4.418, 16.176], [6.243, 6.169, 19.779], [8.107, 10.32, 21.603], [6.363, 2.107, 18.322], [6.357, 5.107, 23.56], [0.17, 9.482, 15.165], [8.021, 0.856, 18.077], [9.866, 6.15, 19.915], [1.106, 10.322, 21.599], [9.716, 2.164, 18.064], [9.861, 7.918, 23.609], [4.55, 10.106, 19.465], [4.612, 9.067, 23.184], [1.106, 2.346, 21.792], [1.021, 4.631, 19.51], [9.61, 1.626, 16.112], [6.237, 0.905, 19.971], [1.204, 6.16, 18.054], [6.359, 6.48, 22.087], [4.608, 2.347, 21.794], [9.857, 6.482, 22.085], [6.358, 10.357, 23.562], [2.859, 10.359, 23.552], [5.4, 5.004, 15.661], [2.856, 2.669, 23.607], [2.942, 6.227, 19.988], [4.494, 4.641, 19.598], [5.112, 0.495, 17.606], [9.858, 2.668, 23.61], [8.125, 6.174, 18.033], [3.374, 1.1, 13.738], [7.954, 3.347, 17.926], [4.758, 6.579, 14.986], [2.904, 10.15, 15.576], [10.164, 6.932, 16.089], [6.383, 9.441, 12.246], [5.352, 10.113, 14.584], [6.345, 5.13, 12.184], [1.263, 10.162, 16.491], [9.787, 3.573, 19.74], [9.902, 8.882, 19.566], [9.133, 8.504, 15.661], [8.366, 8.595, 17.41], [1.898, 8.336, 14.093], [9.097, 1.519, 14.484], [0.397, 3.833, 17.532], [2.748, 3.701, 19.568], [0.229, 4.242, 14.604], [4.737, 9.594, 16.276], [2.212, 10.012, 12.582]]}, "structure_after_r2SCAN": {"cell_angstrom": [10.5, 10.5, 29.0], "elements": "Si Si Si O O O O O Si O O O O O O O O O Si O Si O O O Si O O O O O Si O Si O O Si Si O Si Si Si O O O Si O O O Si O O Si O Si Si O O O O O O O O Si O O O Si Si O Si Si Hf O O Hf Hf O Hf O O O O O O Hf O Hf O Hf Hf O O Hf Hf O O O O Hf O O Hf O O O O Hf Hf Hf O Hf O O O O O Hf O O O O O Hf O Hf Hf O Hf O O O Hf O Hf O O O O O Hf O O O Y O Ga O O O O Ga Ga O O Ga O Y Ga O O O Ga O", "tags": "10100011001001011011010010101011010110001111011001101101000110010101100012212221222112122222121212221112112111221111212111212122111122222121112111111111111111111111", "positions_angstrom": [[5.78, 7.958, 11.494], [5.356, 6.507, 6.006], [6.295, 2.746, 10.169], [4.18, 5.397, 5.845], [1.628, 4.806, 5.773], [1.114, 8.47, 7.94], [6.352, 4.301, 10.525], [4.648, 5.458, 13.107], [8.049, 5.33, 6.218], [6.78, 2.412, 8.671], [7.875, 8.918, 14.382], [6.089, 2.103, 6.154], [2.906, 4.525, 8.069], [1.911, 2.405, 13.285], [0.042, 10.028, 6.141], [5.061, 1.875, 13.178], [6.745, 6.766, 11.973], [6.75, 5.894, 5.412], [2.799, 5.599, 9.296], [7.342, 0.861, 13.703], [1.043, 8.726, 6.348], [5.585, 8.09, 9.88], [2.514, 9.02, 5.788], [9.442, 9.755, 8.474], [0.898, 1.927, 9.458], [4.476, 9.098, 7.692], [4.226, 7.713, 12.031], [7.927, 3.803, 6.726], [4.769, 2.224, 10.42], [8.487, 1.21, 6.923], [0.11, 4.565, 10.494], [2.434, 2.347, 9.333], [0.017, 8.71, 9.098], [0.28, 4.245, 12.045], [3.513, 2.834, 6.132], [3.741, 1.435, 9.504], [6.58, 2.162, 12.829], [0.571, 7.324, 5.687], [4.574, 1.642, 6.505], [4.758, 7.742, 8.526], [4.151, 4.147, 16.543], [0.817, 0.911, 10.71], [7.08, 1.871, 11.309], [4.181, 5.402, 17.698], [0.358, 5.767, 6.126], [10.497, 3.178, 9.728], [0.939, 8.94, 10.428], [5.62, 6.753, 7.588], [9.351, 6.058, 8.652], [1.326, 5.515, 9.976], [9.184, 5.16, 9.983], [4.083, 9.208, 6.111], [3.728, 5.417, 10.643], [0.45, 3.041, 13.123], [9.804, 0.37, 7.345], [9.596, 7.462, 9.395], [4.896, 7.964, 5.387], [0.142, 5.61, 7.747], [4.504, 1.344, 8.11], [7.071, 3.641, 13.258], [2.136, 6.384, 12.698], [0.369, 1.413, 8.05], [4.37, 0.25, 5.687], [3.577, 6.181, 12.068], [9.456, 5.36, 5.391], [3.219, 0.022, 10.169], [3.315, 7.041, 8.692], [1.831, 10.177, 10.983], [6.678, 9.761, 13.746], [8.207, 6.273, 7.538], [3.06, 4.377, 6.446], [7.349, 2.369, 7.134], [6.263, 6.896, 17.854], [9.644, 4.516, 23.38], [6.147, 7.323, 23.435], [8.017, 9.491, 19.29], [0.898, 8.474, 23.004], [9.646, 9.766, 23.381], [7.895, 3.224, 23.009], [4.271, 8.117, 17.776], [0.896, 7.005, 21.614], [0.894, 4.48, 21.422], [2.645, 4.517, 23.376], [6.338, 8.338, 19.213], [6.073, 3.031, 19.631], [2.646, 0.641, 21.906], [9.844, 1.867, 12.854], [7.898, 8.474, 23.009], [6.143, 2.074, 23.436], [6.145, 0.638, 21.911], [0.895, 3.225, 23.004], [7.893, 1.753, 21.622], [5.693, 7.433, 15.869], [2.647, 5.891, 21.906], [7.841, 4.191, 19.299], [4.404, 9.73, 21.423], [4.65, 2.92, 17.477], [2.647, 7.327, 23.431], [4.401, 4.481, 21.424], [4.396, 3.224, 23.006], [0.76, 0.354, 17.71], [2.725, 0.284, 19.747], [0.991, 9.627, 19.346], [7.896, 7.004, 21.62], [2.626, 8.309, 19.635], [2.985, 6.933, 15.428], [7.895, 4.477, 21.426], [2.659, 6.94, 18.184], [9.682, 6.809, 18.074], [0.75, 4.672, 16.001], [4.398, 7.005, 21.618], [9.644, 0.638, 21.908], [1.084, 8.258, 17.614], [9.685, 0.374, 19.731], [2.649, 4.043, 15.982], [6.039, 5.623, 19.615], [7.895, 9.728, 21.426], [6.173, 1.6, 18.15], [6.145, 4.515, 23.383], [0.112, 8.962, 15.003], [7.834, 0.363, 17.884], [9.653, 5.588, 19.738], [0.894, 9.73, 21.422], [9.538, 1.655, 17.897], [9.649, 7.326, 23.432], [4.345, 9.595, 19.308], [4.4, 8.474, 23.006], [0.894, 1.753, 21.615], [0.841, 4.113, 19.324], [9.553, 1.109, 15.938], [6.056, 0.364, 19.796], [1.005, 5.685, 17.894], [6.147, 5.888, 21.91], [4.396, 1.755, 21.616], [9.645, 5.889, 21.908], [6.146, 9.764, 23.385], [2.647, 9.767, 23.374], [5.259, 4.622, 15.519], [2.644, 2.077, 23.43], [2.735, 5.676, 19.799], [4.293, 4.118, 19.41], [4.911, 0.029, 17.478], [9.646, 2.076, 23.433], [7.913, 5.679, 17.873], [3.33, 0.948, 13.799], [7.769, 2.849, 17.733], [4.626, 6.219, 14.884], [2.791, 9.791, 15.467], [9.923, 6.452, 15.958], [6.312, 9.331, 12.221], [5.288, 9.909, 14.576], [6.386, 4.994, 12.195], [1.128, 9.714, 16.344], [9.605, 3.028, 19.558], [9.706, 8.336, 19.419], [9.015, 8.095, 15.521], [8.206, 8.137, 17.277], [1.907, 8.108, 13.885], [9.093, 1.247, 14.298], [0.219, 3.354, 17.361], [2.559, 3.163, 19.362], [-0.011, 3.769, 14.505], [4.586, 9.156, 16.142], [2.214, 9.929, 12.542]]}, "run_times": ["melt and quench of 2 cells with the learned potential PET-MAD, 64 runs (164 atoms): 2,656 to 9,174 s each on 4 vCPUs (AMD EPYC, Intel Xeon).", "r²SCAN relaxation, 128 runs (164 atoms): 116 to 869 s each on 16 vCPUs (AMD EPYC, Intel Xeon).", "HSE06 single point, 4 runs (164 atoms): 796 to 1,583 s each on 16 vCPUs (Intel Xeon)."]}